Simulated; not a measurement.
{"formula": "CuNiGe2O6", "space_group": "C2/c", "property": "band gap", "method": {"name": "HSE06, without phonons or spin–orbit coupling", "program": "dft", "known_error": "In our tests on 44 magnetic insulators of 3d metals, HSE06 missed the measured gap, mostly an edge of absorption, by 0.7 eV on average, and was usually too wide."}, "notes": ["Whether the gap is direct is judged in the zone of the magnetic cell, which is twice as large as the crystal's primitive cell and folds its bands.", "Excitations within a partly filled d shell can absorb light far below this gap.", "The remaining notes are on the crystal's structure and ground state.", "r²SCAN binds monovalent Cu in oxides too weakly against divalent Cu and the metal, by about 0.1 eV for each Cu atom in our test against measurement. So it makes Cu₂O unstable against CuO and Cu, though the real one is stable.", "r²SCAN+U can choose the wrong magnetic order, or give one to a crystal that really has none."], "values": {"band_gap_eV": 3.52, "gap_type": "indirect", "least_direct_gap_eV": 3.59, "sizes_of_the_largest_moments_within_atomic_spheres_μB": {"Ni": 1.72, "Cu": 0.77}}, "structure": {"cell": {"a": 9.73, "b": 8.973, "c": 5.149, "beta": 103.64}, "sites": [["Cu", "4e", 0, 0.2335, 0.25], ["Ni", "4e", 0, 0.5902, 0.25], ["Ge", "8f", 0.1989, 0.0934, 0.7735], ["O", "8f", 0.1155, 0.248, 0.6068], ["O", "8f", 0.1168, 0.4128, 0.1344], ["O", "8f", 0.1389, 0.0674, 0.073]], "relaxed_in": "r²SCAN+U (U = 2.4 eV on Ni)", "starting_structure": "a calculated one from the Alexandria database"}, "ground_state": {"method": "r²SCAN+U", "program": "dft", "energy_above_hull_meV_per_atom": 48, "band_gap_eV": 1.15, "magnetic_order": "antiferromagnetic"}, "run_times": {"this_property": ["HSE06 single point with band energies (40 atoms, 20 k-points, bands at 8 k-points, spin-polarised): 71 s on 32 vCPUs (Intel Xeon)."]}}